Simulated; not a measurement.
{"formula": "Sr2FeO3Br", "space_group": "P4/nmm", "property": "lattice thermal conductivity", "of": {"temperature_K": 300}, "method": {"name": "the phonons' Boltzmann equation with three-phonon, four-phonon and isotope scattering but none by spins, and wave-like tunnelling between branches, on forces from r²SCAN+U+rVV10", "program": "The DFT code, phono3py 4.13 and FourPhonon 1.3, with our own scripts for the force constants", "known_error": "In our test of r²SCAN+rVV10 near 300 K on 14 crystals of layers or chains, and none of molecules, it was typically a factor of 1.4 from the measured value, and mostly too high. None of those was a metal or a magnet, or held hydrogen."}, "notes": ["The conductivity is a mean over directions, for the perfect lattice as it is at 0 K, whether or not that survives to this temperature.", "The force constants were fitted to the forces in 38 randomly displaced supercells, with Born charges found by perturbation theory with PBEsol+U, on the crystal as relaxed in that, with a U of 3.5 eV on Fe.", "The strongest bonds set the cubic forces' share, which says little of a loosely held atom.", "The carriers' medians are weighted by the heat that each mode carries, and that of the free path needn't be the product of the other two. These medians follow whichever modes still carry the heat, so more scattering can raise them.", "Branches are counted from the lowest at each wavevector.", "The phonons' mesh has 507 wavevectors, and a listed mode's share of the heat is that of all its equivalent wavevectors together. The modes nearest Γ also stand for the longer waves that the mesh misses, so their shares, and those of the lowest frequencies, depend on the mesh.", "Tunnelling between branches is in the conductivity, and is left out of the shares of the heat and of the medians.", "An element's sites are numbered in the order in which the structure lists them.", "The heat capacity and the diffusivity too are the vibrations' alone.", "Wavevectors q are in the reciprocal axes of the conventional cell.", "The remaining notes are on the crystal's structure and ground state.", "In our tests on oxides, the gap in r²SCAN with a U missed measured ones by 0.5 eV on average, and was about as often too wide as too narrow.", "r²SCAN+U+rVV10 can choose the wrong magnetic order, or give one to a crystal that really has none."], "caution": "Some of these results are doubtful; see the notes after them.", "values": {"conductivity_W_per_m_K": 4.0, "conductivity_by_axis_W_per_m_K": {"a": 5.4, "b": 5.4, "c": null}, "isotopically_pure_conductivity_W_per_m_K": 4.0, "conductivity_in_100_nm_grains_W_per_m_K": 3.1, "frequency_below_which_heat_is_carried_in_100_nm_grains_cm-1": {"50%": 77, "90%": 328}, "percent_of_heat_by_the_lowest_three_branches_in_100_nm_grains": 46, "lattice_thermal_diffusivity_mm2_per_s": 1.9, "isochoric_heat_capacity_MJ_per_m3_K": 2.14, "heat_carriers": {"median_free_path_nm": 24, "median_speed_km_per_s": 2.6, "median_lifetime_ps": 8.6, "percent_of_heat_capacity_that_carries_half_the_heat": 1.6}, "frequency_below_which_heat_is_carried_cm-1": {"50%": 63, "90%": 295}, "percent_of_heat_by_frequency_cm-1": {"0 to 50": 35, "50 to 100": 38, "100 to 150": 7, "150 to 200": 3, "200 to 250": 2, "250 to 300": 4, "300 to 350": 3, "350 to 400": 2, "over 400": 4}, "percent_of_heat_by_branch": {"1": 22, "2": 18, "3": 15, "4": 6, "5": 7, "6": 4, "7 to 42": 28}, "modes_that_carry_the_most_heat": [{"branch": 3, "at": "q = (1/13, 0, 0)", "equivalent_wavevectors": 4, "frequency_cm-1": 35, "speed_km_per_s": 5.1, "lifetime_ps": 31, "percent_of_heat": 5.2}, {"branch": 1, "at": "q = (1/13, 0, 0)", "equivalent_wavevectors": 4, "frequency_cm-1": 18, "speed_km_per_s": 2.9, "lifetime_ps": 42, "percent_of_heat": 2.3}, {"branch": 1, "at": "q = (2/13, 1/13, 1/3)", "equivalent_wavevectors": 16, "frequency_cm-1": 37, "speed_km_per_s": 2.8, "lifetime_ps": 16, "percent_of_heat": 2.2}, {"branch": 3, "at": "q = (1/13, 0, 1/3)", "equivalent_wavevectors": 8, "frequency_cm-1": 38, "speed_km_per_s": 3.3, "lifetime_ps": 16, "percent_of_heat": 2.2}, {"branch": 2, "at": "q = (1/13, 0, 0)", "equivalent_wavevectors": 4, "frequency_cm-1": 25, "speed_km_per_s": 3.7, "lifetime_ps": 23, "percent_of_heat": 2.1}, {"branch": 2, "at": "q = (1/13, 0, 1/3)", "equivalent_wavevectors": 8, "frequency_cm-1": 31, "speed_km_per_s": 3.3, "lifetime_ps": 15, "percent_of_heat": 2.0}, {"branch": 1, "at": "q = (1/13, 1/13, 0)", "equivalent_wavevectors": 4, "frequency_cm-1": 24, "speed_km_per_s": 2.6, "lifetime_ps": 51, "percent_of_heat": 2.0}, {"branch": 2, "at": "q = (2/13, 1/13, 1/3)", "equivalent_wavevectors": 16, "frequency_cm-1": 47, "speed_km_per_s": 3.0, "lifetime_ps": 12, "percent_of_heat": 2.0}], "heat_capacity_weighted_anharmonic_linewidth_percent_of_frequency": 2.7, "cubic_forces_at_classical_thermal_displacements_percent_of_harmonic": 16, "four_phonon_percent_of_heat_carrying_phonons_scattering": 9, "tunnelling_percent_of_conductivity": 7}, "structure": {"origin_choice": 2, "cell": {"a": 3.929, "c": 15.15}, "sites": [["Sr", "2c", 0.25, 0.25, 0.0905], ["Sr", "2c", 0.25, 0.25, 0.3234], ["Fe", "2c", 0.25, 0.25, 0.8048], ["O", "2c", 0.25, 0.25, 0.9299], ["O", "4f", 0.75, 0.25, 0.2168], ["Br", "2c", 0.25, 0.25, 0.5848]], "relaxed_in": "r²SCAN+U+rVV10 (U = 2.5 eV on Fe)", "starting_structure": "a measured one from the Crystallography Open Database"}, "ground_state": {"method": "r²SCAN+U+rVV10", "program": "dft", "energy_above_hull_meV_per_atom": 0, "magnetic_order": "antiferromagnetic"}, "notes_on_the_results": {"notes": ["The lowest value by direction isn't settled, since much of it is tunnelling between modes, which this method overestimates across weakly bound layers or chains. So only the highest counts as a value.", "The forces are those of the antiferromagnetic state that was calculated, at 0 K. Its spins then have less symmetry than the crystal, so the fit averages the force constants over their domains, and misses the harmonic forces by 0.6%. Heat that the spins carry is left out, and so is their scattering of phonons. That scattering would lower the lattice's part, above all where the spins are disordered. In our test at 300 K, MnF₂, MnO and MnTe, and NiO and Fe₂O₃ with a U, came out at 0.7 to 1.4 times their measured conductivities, but Cr₂O₃ at 3.4 times.", "The conductivity would be 11% higher without four-phonon scattering, and 1% lower in the relaxation-time approximation.", "Our own correction for the longest sound waves, which phono3py's mesh samples poorly, gives 9% of the conductivity.", "The grains' walls are taken to scatter every phonon. The conductivity in grains includes 0.27 W/(m K) of tunnelling, which was calculated again with the walls' scattering added to the modes' widths.", "Tunnelling isn't calculated again for the mean values without four-phonon scattering and with one isotope of each element, but is held at 0.27 W/(m K).", "By the fitted force constants, the lowest optical mode at Γ is 49 cm⁻¹, moving the atoms mostly perpendicular to c, with 48% of its kinetic energy on Sr (35% on Sr2 and 13% on Sr1), 27% on Br, 14% on Fe and 10% on O; and the lowest mode of the waves that double the cell, at Z, is 24 cm⁻¹, moving the atoms mostly perpendicular to c, with 54% of its kinetic energy on Sr (32% on Sr1 and 23% on Sr2), 18% on Fe, 14% on O and 14% on Br. Under 40 cm⁻¹ the fit can be off by tens of cm⁻¹, and can hide a weak instability. A mode can be low because its atoms are heavy, so these shares needn't show which atom is held most loosely.", "A separate calculation of its harmonic spectrum, by frozen waves, found no imaginary mode at its own wavevectors."]}, "run_times": {"this_property": ["Drawing of randomly displaced supercells: 2 s on 4 vCPUs (AMD EPYC).", "r²SCAN+U+rVV10 single point, 42 runs (spin-polarised): from 15 s (84 atoms, 2 k-points) to 2.0 min (140 atoms, 2×2×2 k-mesh) on 16 vCPUs (AMD EPYC), summing to 28 min.", "PBEsol+U single point (28 atoms, 18 k-points, spin-polarised): 16 s on 4 vCPUs (AMD EPYC).", "PBEsol+U relaxation, 2 runs (28 atoms, spin-polarised): 17 s (18 k-points, 7 steps) and 22 s (100 k-points, 2 steps) on 16 vCPUs (AMD EPYC).", "PBEsol+U single point with band energies, 2 runs (28 atoms, 100 k-points, spin-polarised): 17 s (bands at 12 k-points) and 30 s (bands at 39 k-points) on 16 vCPUs (AMD EPYC).", "PBEsol+U DFPT permittivity and Born charges with their ground state (28 atoms, 32 k-points, further k-points of its own for the field's response, spin-polarised): 73 s on 16 vCPUs (AMD EPYC).", "phono3py and FourPhonon, phonon Boltzmann transport with three-phonon scattering and randomly sampled four-phonon processes, after a fit of force constants to given forces (14 atoms, 507 three-phonon q-points): 3.3 min on 16 vCPUs (Intel Xeon).", "Together these used 9.0 vCPU-hours."]}}